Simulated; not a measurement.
{"formula": "NbMoO4", "space_group": "Cmmm", "property": "surface energy and band edges", "of": {"face": "(1 1 1)", "termination": "2 O, with NbMo at 0.79 Å beneath it as cut"}, "method": {"name": "r²SCAN+U (U = 2.7 eV on Mo) on a slab, with HSE06 for the band edges that are marked so", "program": "dft", "known_error": "Magnets with a gap are untested, and on ten faces of other crystals ionisation energies were on average 0.8 eV too low in r²SCAN and 0.4 eV off in HSE06, and up to 1.7 and 1.1 too low. No slab in those tests had a U."}, "notes": ["The slab was started in the crystal's magnetic order, and no other was tried at the face.", "The moments are sizes, for each element's outermost atoms, however deep those lie. Each is within a sphere whose radius is about 0.4 of its atom's shortest bond, so a change in that bond at the face changes the value by that alone.", "The cut breaks 7.3 Mo–O (2.11 Å) and 7.3 Nb–O (2.02 Å) bonds per nm², for the two new faces together.", "With a U, the d or f electrons at a face may have several states, and no other was sought.", "The slab is bare and stoichiometric. A learned potential (PET-OMat) chose its cut and starting positions, from which r²SCAN+U relaxed it, with its middle held. A reconstruction may have been missed.", "The remaining notes are on the crystal's structure and ground state.", "The gap in r²SCAN+U may be too narrow, but a U on Mo or W can also open a gap in a crystal that is really a metal.", "r²SCAN+U can choose the wrong magnetic order, or give one to a crystal that really has none."], "caution": "Some of these results are doubtful; see the notes after them.", "structure": {"cell": {"a": 6.738, "b": 6.817, "c": 3.126}, "sites": [["Nb", "2a", 0, 0, 0], ["Mo", "2c", 0.5, 0, 0.5], ["O", "4g", 0.2902, 0, 0], ["O", "4j", 0, 0.187, 0.5]], "relaxed_in": "r²SCAN+U (U = 2.7 eV on Mo)", "starting_structure": "a calculated one from the Materials Project", "slab": {"atoms": 72, "thickness_A": 15.7, "surface_cell": {"a": 4.79, "b": 11.44, "gamma": 89.4}}}, "values": {"surface_energy_J_per_m2": 1.32, "ionisation_energy_eV": 5.24, "electron_affinity_eV": 4.4, "ionisation_energy_hse06_eV": 5.03, "electron_affinity_hse06_eV": 4.13, "gap_at_face_eV": 0.84, "tensile_surface_stress_averaged_over_directions_N_per_m": 1.0, "outer_atoms_move_out_from_slab_middle_A": {"O": -0.02}, "moment_within_spheres_of_topmost_atoms_μB": {"Mo": 1.59}, "their_moment_within_spheres_in_the_crystal_μB": {"Mo": 1.7}}, "ground_state": {"method": "r²SCAN+U", "program": "dft", "energy_above_hull_meV_per_atom": 13, "magnetic_order": "antiferromagnetic"}, "notes_on_the_results": {"notes": ["Relaxed in a learned potential, the crystal itself gains a little by distorting, which may have lowered this surface energy by up to 0.06 J/m².", "The surface stress isn't converged with thickness: a thinner slab gives 0.5 N/m.", "The remaining notes are on the crystal's structure and ground state.", "The crystal lies 13 meV per atom above another structure of this formula, one from our own calculations in space group I4_1md.", "A U works against bonds between atoms of Mo or W, and favours moments in their place: in our tests with r²SCAN, it removed the pairs of MoO₂'s measured structure, and took the real La₂Mo₂O₇ from 9 to 67 meV per atom above the hull. Here such atoms have moments and lie near enough to bond, so those moments, the structure and any gap may be false, and the crystal may seem more stable than it is."]}, "run_times": {"this_property": ["The learned potential PET-OMat, first guess at the structure, which DFT may not use (12 atoms): 7 s on 4 vCPUs (Intel Xeon).", "The learned potential PET-OMat, screening and relaxations of candidate slabs, 3 runs (at most 96 atoms): from 67 s (1 face) to 4.6 min (13 faces) on 16 vCPUs, summing to 7.3 min.", "r²SCAN+U relaxation in a fixed cell, 2 runs (16 k-points, spin-polarised, cell with vacuum): 5 s (48 atoms, 5 steps) and 7 s (72 atoms, 6 steps) on one H100 GPU.", "r²SCAN+U relaxation in a fixed cell, 5 runs (spin-polarised, cell with vacuum): from 57 s (48 atoms, 10 k-points, 7 steps) to 5.1 min (48 atoms, 16 k-points, 20 steps) on 16 vCPUs (AMD EPYC), summing to 14 min.", "r²SCAN+U single point, 4 runs (spin-polarised): from 11 s (12 atoms, 250 k-points) to 3.5 min (48 atoms, 25 k-points, cell with vacuum) on 4 vCPUs, summing to 4.9 min.", "r²SCAN+U single point (72 atoms, 25 k-points, spin-polarised, cell with vacuum): 5 s on one H100 GPU.", "r²SCAN+U single point, 7 runs (spin-polarised): from 20 s (48 atoms, 8 k-points, cell with vacuum) to 3.0 min (72 atoms, 72 k-points, cell with vacuum) on 16 vCPUs (AMD EPYC), summing to 7.8 min.", "r²SCAN+U single point with band energies, 2 runs (72 atoms, spin-polarised, cell with vacuum): 78 s (25 k-points, bands at 16 k-points) and 2.2 min (18 k-points, bands at 22 k-points) on 16 vCPUs (AMD EPYC).", "r²SCAN+U single point with band energies, 2 runs (12 atoms, bands at 1 k-point, spin-polarised): 5 s (54 k-points) and 10 s (180 k-points) on 4 vCPUs.", "HSE06 single point with band energies (12 atoms, 54 k-points, bands at 5 k-points, spin-polarised): 27 s on 16 vCPUs (AMD EPYC).", "PBEsol+U single point (12 atoms, 3×3×3 k-mesh, spin-polarised): 4 s on 4 vCPUs (Intel Xeon 6975P-C).", "HSE06 single point, 4 runs (spin-polarised): from 50 s (12 atoms, 54 k-points) to 2.0 h (48 atoms, 12 k-points, cell with vacuum) on 16 vCPUs, summing to 3.7 h.", "Together these used 69 vCPU-hours and 17 s of an H100.", "These runs were for 3 cuts of its faces together."]}}